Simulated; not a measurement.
{"formula": "GaCl2F", "space_group": "Pnna", "property": "orbital make-up of the electronic states", "method": {"name": "r²SCAN+rVV10, with Löwdin's projections of the states", "program": "our DFT code", "known_error": "In our tests on 61 crystals, our DFT code and VASP agreed within 0.05 eV on a centre and 1 point on a share nine times in ten, but another choice of orbitals often changes a share by 10 to 60% of itself, and typically moves a centre by 0.1 eV, or by 0.3 for an early metal's d and 0.7 for a metal's p."}, "notes": ["Our DFT code projects the states on free atoms' orbitals, made orthogonal by Löwdin's method, and our own script averages over energy, so counts and shares are approximate.", "A shell's centre is the mean energy of the middle 80% of its filled states, over all its element's atoms, and its marks are the means around their 10% and 90% points. Its count includes its share of the bonds, so a formally empty shell has one too.", "What a shell has below the lowest energy that is counted, as in the 2s bands of N, O and F, is left out, so its count can be short.", "Energies are from the valence-band top, and states are counted down to −12 eV, or −17 for Ga 4s. A shell may have gaps between its marks, so its centre is a mean and needn't be a level. Weight in a distant band can pull a mark far out, and the centre too.", "The shares of the highest filled and the lowest empty state are means over any states that are degenerate with them. Those within 0.3 eV can differ, since a flatter band nearby can outweigh that state.", "The rest of the states lies in shells that aren't named, such as most elements' outer s, or in no orbital, as between the atoms.", "The remaining notes are on the crystal's structure and ground state.", "The gap of a halide in r²SCAN+rVV10 is typically 25 to 35% too narrow, by our tests."], "values": {"filled_shells": {"Ga 4s": {"electrons_per_atom": 0.7, "centre_eV": -7.14, "lower_mark_eV": -14.4, "upper_mark_eV": -3.1}, "Ga 4p": {"electrons_per_atom": 0.8, "centre_eV": -2.9, "lower_mark_eV": -5.6, "upper_mark_eV": -0.8}, "Cl 3p": {"electrons_per_atom": 5.3, "centre_eV": -1.15, "lower_mark_eV": -3.1, "upper_mark_eV": -0.2}, "F 2p": {"electrons_per_atom": 5.5, "centre_eV": -4.4, "lower_mark_eV": -6.7, "upper_mark_eV": -2.9}}, "shares_within_0.3_eV_of_the_valence_band_top_percent": {"Cl 3p": 97, "F 2p": 1, "Ga 4p": 1, "the rest": 1}, "shares_within_0.3_eV_of_the_conduction_band_bottom_percent": {"Ga 4s": 57, "Cl 3p": 26, "Ga 4p": 3, "F 2p": 2, "the rest": 12}, "shares_of_the_highest_filled_state_percent": {"Cl 3p": 99, "F 2p": 1, "the rest": 1}, "shares_of_the_lowest_empty_state_percent": {"Ga 4s": 60, "Cl 3p": 25, "F 2p": 2, "the rest": 13}}, "structure": {"cell": {"a": 5.857, "b": 4.535, "c": 14.476}, "sites": [["Ga", "4c", 0.25, 0, 0.1602], ["Cl", "8e", -0.0123, 0.2495, 0.0994], ["F", "4d", 0.3807, 0.25, 0.25]], "relaxed_in": "r²SCAN+rVV10", "starting_structure": "a calculated one from the Alexandria database"}, "ground_state": {"method": "r²SCAN+rVV10", "program": "our DFT code", "energy_above_hull_meV_per_atom": 57, "magnetic_order": "none"}, "run_times": {"this_property": ["Our DFT code, r²SCAN+rVV10 single point with density of states (16 atoms, 90 k-points, 480-point k-mesh for the density of states): 51 s on 16 vCPUs (Intel Xeon)."]}}